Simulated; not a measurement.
{"conductor": "Ru (hcp)", "boundary": "(21-31) twin boundary", "disorientation_deg": 32, "guest": "O", "series": ["The resistance that guests add to the (21-31) twin boundary of Ru (hcp)", "The resistance that O adds to conductors' grain boundaries"], "method": "Landauer transmission at zero bias between two semi-infinite perfect crystals, from plane-wave PAW DFT in our DFT code, in r²SCAN, PBEsol and LAK (the meta-GGA of Lebeda, Aschebrock and Kümmel), all on one structure. The junction's potential comes from a slab of 109 atoms, with about 15 Å or more of each crystal, k-points that span 38 Å or more, a Gaussian smearing of 0.1 eV and no search for lower electronic states. Each crystal's potential comes from a bulk run of its own. The plane waves fade out smoothly around 540 eV in r²SCAN, 510 eV in PBEsol and 570 eV in LAK. The conductance per area, G, is averaged over the electrons' energies at 300 K, with the atoms at rest, and is summed over 513 inequivalent k-points in r²SCAN, which the program refined. With G₁ and G₂ the perfect crystals' ballistic conductances, the specific resistance is 1/G − (1/G₁ + 1/G₂)/2, a formula that takes the arriving electrons' directions to be randomised. 1 fΩ m² is 10⁻¹⁵ Ω m². Those sizes and methods are of the cell with 3.21 guests per nm². The clean boundary has the same cutoffs, in its own repeat.", "structure_found_by": "The clean boundary is flat, ordered and at 0 K. 1,665 trials on interatomic potentials, ranked by the learned potential PET-MAD, proposed its forms. r²SCAN relaxed the best in a periodic bicrystal, whose boundaries are about 12 Å apart, and this is the lowest that ended soundly, or the simplest that ties with it. It was then set between two perfect crystals at r²SCAN's lattice, which were held at the offset of that bicrystal's grains, and r²SCAN relaxed the 18 Å between them again, in a slab with about 7 Å or more of each. At 1.07 guests per nm², a learned potential proposed the guest's sites, r²SCAN relaxed 18 of them, and the lowest sound one was taken. Each denser cell starts from that site in a smaller repeat, with no new search, so it needn't be the lowest form at its coverage, and whether it would form wasn't calculated. Every cell was relaxed as a bicrystal with guests at one of its two boundaries, whose grains could part and slide, and then between perfect crystals as the clean one was. The guests are an ordered array, and not a random one. The dilute guest had no moment over 0.1 μB, so no cell has spin.", "tests": "On 15 ordered grain boundaries in 11 conductors, 25 Å of each crystal in the slab changed the resistance by at most 0.5%. Relaxing a region about 10 Å thicker around each of those boundaries changed its resistance by at most 2%. As a second code, SIESTA with TBtrans repeated 200 of our smaller ordered boundaries in PBEsol, on the same structures and by the same formula. Of those, 95 had a guest, and 183 were drawn at random. It gave no result on 2 more. Our DFT code's whole resistance differed from SIESTA's by a median 1.3%, and by at most 20%. In seven null tests, in which the guest was the host's own atom in a shaken supercell, the resistance came within 1.5% of the clean boundary's, and our margin for a real change is twice that. Without the refined run, what the guests add in the main method moved by a median 0.2% of the clean boundary's resistance, and by at most 3%, in 51 cells of 19 cases. A null test at copper's coherent twin was then 3.6% off, so without that run the margin is 7% at a boundary that reflects under a tenth.", "lab_check": "We found no usable measurement of what a known amount of an impurity adds to a boundary's resistance. On elemental metals' clean boundaries this method missed its lab check, as in earlier studies, since real polycrystals resisted up to several times as much.", "the_dilute_site": {"about": "In r²SCAN, PBEsol and RPBE, on r²SCAN's structures, scaled to each method's lattice, at a fixed length and at 0 K. A negative energy favours the boundary over the guest's lowest site in the bulk. In 20 tests, twice the area moved such an energy by about 0.04 eV on average (3 to 6% of the mean size), and by 0.2 eV at most. The lab check above isn't of these energies.", "sort": "an added atom", "distance_from_the_boundary's_plane_A": 0.08, "segregation_energy_eV": {"r²SCAN": -2.07, "PBEsol": -2.21, "RPBE": -1.95}}, "by_coverage": [{"guests_per_nm2": 1.07, "guests'_spacing_along_their_rows_and_between_those_A": [8.9, 10.5], "doubts": ["Some of these results are doubtful; see the notes after them."], "results": {"r²SCAN": {"specific_resistance_fOhm_m2": 0.823, "conductance_per_fOhm_m2": 0.6747, "perfect_crystal's_ballistic_conductance_per_fOhm_m2": 1.52, "percent_of_channels_reflected": 55.5, "program's_estimate_of_the_k_sum's_error_in_the_conductance_percent": 0.8}, "PBEsol": {"specific_resistance_fOhm_m2": 0.82, "conductance_per_fOhm_m2": 0.6745, "perfect_crystal's_ballistic_conductance_per_fOhm_m2": 1.51, "percent_of_channels_reflected": 55.3, "program's_estimate_of_the_k_sum's_error_in_the_conductance_percent": 0.8}, "LAK": {"specific_resistance_fOhm_m2": 0.837, "conductance_per_fOhm_m2": 0.6691, "perfect_crystal's_ballistic_conductance_per_fOhm_m2": 1.52, "percent_of_channels_reflected": 56.0, "program's_estimate_of_the_k_sum's_error_in_the_conductance_percent": 0.8}}, "clean_boundary's_specific_resistance_fOhm_m2": {"r²SCAN": 0.767, "PBEsol": 0.767, "LAK": 0.778}, "added_resistance_fOhm_m2": {"r²SCAN": 0.056, "PBEsol": 0.053, "LAK": 0.058}, "added_as_percent_of_the_clean": {"r²SCAN": 7, "PBEsol": 7, "LAK": 8}, "agreement": "All 3 methods with a value have it raise the resistance, by 7% to 8%.", "in_r²SCAN": {"guest's_neighbours_within_1.25_times_its_shortest_bonds_A": {"Ru": [1.97, 1.99, 2.0, 2.07]}, "widening_over_the_clean_boundary_A": 0.07, "grains'_slide_from_the_start_A": 0.09, "largest_change_in_a_distance_under_3.5_A_from_the_start_A": 0.08, "guest's_Bader_charge_e": -0.98}, "notes_on_the_results": {"doubts": ["In r²SCAN and PBEsol and LAK this cell or the clean one lacks the second, refined self-consistent run, so their difference is less sure."]}}, {"guests_per_nm2": 3.21, "guests'_spacing_along_their_rows_and_between_those_A": [5.0, 6.2], "doubts": ["Some of these results are doubtful; see the notes after them."], "results": {"r²SCAN": {"specific_resistance_fOhm_m2": 0.969, "conductance_per_fOhm_m2": 0.6139, "perfect_crystal's_ballistic_conductance_per_fOhm_m2": 1.52, "percent_of_channels_reflected": 59.5, "program's_estimate_of_the_k_sum's_error_in_the_conductance_percent": 0.8}, "PBEsol": {"specific_resistance_fOhm_m2": 0.964, "conductance_per_fOhm_m2": 0.6146, "perfect_crystal's_ballistic_conductance_per_fOhm_m2": 1.51, "percent_of_channels_reflected": 59.2, "program's_estimate_of_the_k_sum's_error_in_the_conductance_percent": 0.8}, "LAK": {"specific_resistance_fOhm_m2": 0.989, "conductance_per_fOhm_m2": 0.6066, "perfect_crystal's_ballistic_conductance_per_fOhm_m2": 1.52, "percent_of_channels_reflected": 60.0, "program's_estimate_of_the_k_sum's_error_in_the_conductance_percent": 0.8}}, "clean_boundary's_specific_resistance_fOhm_m2": {"r²SCAN": 0.767, "PBEsol": 0.767, "LAK": 0.778}, "added_resistance_fOhm_m2": {"r²SCAN": 0.202, "PBEsol": 0.197, "LAK": 0.211}, "added_as_percent_of_the_clean": {"r²SCAN": 26, "PBEsol": 26, "LAK": 27}, "agreement": "All 3 methods with a value have it raise the resistance, by 26% to 27%.", "in_r²SCAN": {"guest's_neighbours_within_1.25_times_its_shortest_bonds_A": {"Ru": [1.98, 2.02, 2.03, 2.09]}, "widening_over_the_clean_boundary_A": 0.17, "grains'_slide_from_the_start_A": 0.16, "largest_change_in_a_distance_under_3.5_A_from_the_start_A": 0.2, "guest's_Bader_charge_e": -0.99}, "notes_on_the_results": {"doubts": ["In r²SCAN and PBEsol and LAK this cell or the clean one lacks the second, refined self-consistent run, so their difference is less sure."]}}], "the_boundary": {"about": "In r²SCAN, for the clean boundary in the periodic bicrystal. A bond joins atoms within 3.24 Å. An atom is disturbed if its neighbours lie, as a root mean square, over a tenth of the shortest bond from their places in either grain.", "lattice_constants_A": [2.704, 2.704, 4.262], "energy_J_m2": 1.965, "excess_volume_A3_per_A2": 0.3, "repeat's_area_A2": 31.1, "the_boundary's_plane_is": "no mirror or glide plane", "disturbed_atoms_per_nm2": 35.3, "net_bonds_missing_per_nm2": 22.5, "shortest_distances_A": {"bicrystal": {"Ru–Ru": 2.33}, "bulk": {"Ru–Ru": 2.64}}}, "structure_at_3.21_guests_per_nm2": {"guest's_place_among_the_atoms_between_counted_from_0": 20, "repeat_in_the_plane_A": [[5.0477, 0.0, 0.0], [-1.4262, 6.1701, 0.0]], "lower_crystal": {"fills_the_heights_below_A": 3.778, "vectors_A": [[5.0477, 0.0, 0.0], [-1.4262, 6.1701, 0.0], [1.4486, 2.1125, 0.8666]], "atoms_A": [["Ru", -0.522, 2.924, 6.017], ["Ru", -3.046, 2.628, 6.739]]}, "atoms_between_A": [["Ru", 1.276, 2.465, 4.139], ["Ru", 0.206, 4.867, 4.288], ["Ru", 2.727, 4.573, 5.013], ["Ru", 3.079, 0.808, 5.146], ["Ru", 0.555, 0.514, 5.872], ["Ru", -0.52, 2.927, 6.009], ["Ru", 2.007, 2.619, 6.731], ["Ru", 0.932, 5.042, 6.888], ["Ru", 3.461, 4.742, 7.627], ["Ru", 3.816, 0.973, 7.762], ["Ru", 1.291, 0.678, 8.479], ["Ru", 0.199, 3.079, 8.613], ["Ru", 2.74, 2.799, 9.306], ["Ru", 1.617, 5.179, 9.487], ["Ru", -0.904, 4.896, 10.261], ["Ru", 4.548, 1.166, 10.335], ["Ru", 2.028, 0.864, 11.034], ["Ru", 0.952, 3.261, 11.092], ["Ru", 3.402, 2.942, 11.948], ["Ru", 2.195, 5.256, 12.321], ["O", 4.65, 0.774, 12.39], ["Ru", -0.293, 5.849, 13.14], ["Ru", 0.673, 3.451, 13.481], ["Ru", 4.25, 1.41, 14.262], ["Ru", 3.221, 3.794, 14.277], ["Ru", 1.749, 1.648, 15.026], ["Ru", 1.379, 5.423, 15.122], ["Ru", -1.134, 5.702, 15.876], ["Ru", -0.055, 3.3, 16.063], ["Ru", 2.465, 3.598, 16.755], ["Ru", 3.563, 1.187, 16.879], ["Ru", 1.04, 1.489, 17.606], ["Ru", 0.685, 5.255, 17.751], ["Ru", 3.204, 5.553, 18.471], ["Ru", 4.282, 3.136, 18.63], ["Ru", 1.757, 3.436, 19.356], ["Ru", 2.83, 1.025, 19.495], ["Ru", 0.306, 1.32, 20.214], ["Ru", -0.046, 5.081, 20.354], ["Ru", 2.48, 5.377, 21.079], ["Ru", 3.551, 2.972, 21.227]], "upper_crystal": {"fills_the_heights_above_A": 21.586, "vectors_A": [[-5.0477, 0.0, 0.0], [1.4262, -6.1701, 0.0], [-1.4486, -2.1125, 0.8666]], "atoms_A": [["Ru", 4.276, 3.135, 18.625], ["Ru", 6.8, 3.431, 19.347]]}}, "run_times": ["r²SCAN relaxation between two leads, in our DFT code (72 atoms): 11 s on one H200.", "r²SCAN relaxation of a bicrystal and its third vector, in our DFT code, 2 runs (168 to 169 atoms): 219 to 1,080 s each on 32 vCPUs (Intel Xeon).", "r²SCAN relaxation between two leads, in our DFT code, 2 runs (73 to 217 atoms): 173 to 1,403 s each on 32 vCPUs (AMD EPYC 9755, Intel Xeon).", "r²SCAN transmission in our DFT code (325 atoms): 613 s on one H100.", "PBEsol transmission in our DFT code (325 atoms): 568 s on one H100.", "LAK transmission in our DFT code (325 atoms): 647 s on one H100.", "r²SCAN transmission in our DFT code, 2 runs (108 to 109 atoms): 1,138 to 2,465 s each on 32 vCPUs (AMD EPYC 9755, Intel Xeon).", "PBEsol transmission in our DFT code, 2 runs (108 to 109 atoms): 1,279 to 1,842 s each on 32 vCPUs (Intel Xeon).", "LAK transmission in our DFT code, 2 runs (108 to 109 atoms): 2,725 to 2,981 s each on 32 vCPUs (AMD EPYC 9755).", "r²SCAN relaxation of a bicrystal and its third vector, in our DFT code, 2 runs (56 to 57 atoms): 218 to 252 s each on 16 vCPUs (AMD EPYC 9755, Intel Xeon Platinum 8259CL)."]}